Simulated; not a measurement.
{"formula": "PbLaCoSbO6", "space_group": "Pc", "property": "magnetic ground state among collinear orders", "method": {"name": "r²SCAN+U (U = 2.3 eV on Co)", "program": "dft", "known_error": "On oxides and halides with a U in our tests, it told rightly whether a magnet has a net moment or is an antiferromagnet in 158 of 184, missed measured ordered moments by 0.3 μB on average, and gave an order to 10 of 11 that really have none. Its competing phases and elements may have used any of our builds. Put on one zero, their energies agreed within 0.13 meV per atom in nine of ten, but about one magnetic run in fifty ended in another state."}, "notes": ["The moments are spins alone, and a site's is that within a sphere whose radius is about 0.4 of its atom's shortest bond.", "The values with spin–orbit coupling rest on a further run, with no atom moved and the spins started along c. All the others leave it out.", "In our tests on oxides, the gap in r²SCAN with a U missed measured ones by 0.5 eV on average, and was about as often too wide as too narrow."], "caution": "Some of these results are doubtful; see the notes after them.", "values": {"magnetic_order": "antiferromagnetic", "kind_of_order_is_decided_in_this_method": true, "net_moment_μB_per_formula_unit": 0.0, "site_moments_μB": {"Co": [2.62, -2.62]}, "with_spin_orbit": {"sizes_of_spin_moments_μB": {"Co": 2.62}}, "without_it_on_the_same_k_points": {"sizes_of_spin_moments_μB": {"Co": 2.62}}, "list_of_orders": [{"order": "the ground state's order (spins opposed in half of the Co–Co pairs at 5.65 Å, all at 5.69 Å and 2/3 at 5.71 Å)", "energy_meV_per_magnetic_atom": -9.1}, {"order": "spins opposed in all of the Co–Co pairs at 5.65 Å, none at 5.69 Å and 2/3 at 5.71 Å", "energy_meV_per_magnetic_atom": -7.5}, {"order": "spins opposed in none of the Co–Co pairs at 5.65 Å, none at 5.69 Å and all at 5.71 Å", "energy_meV_per_magnetic_atom": -6.8}, {"order": "spins opposed in half of the Co–Co pairs at 5.65 Å, none at 5.69 Å and 2/3 at 5.71 Å", "energy_meV_per_magnetic_atom": -5.9}, {"order": "parallel spins", "energy_meV_per_magnetic_atom": 0}]}, "structure": {"cell": {"a": 5.686, "b": 5.712, "c": 9.817, "beta": 125.41}, "sites": [["Pb", "2a", 0, 0.2308, 0], ["La", "2a", 0.4866, 0.29, 0.5015], ["Co", "2a", 0.2456, 0.2443, 0.7515], ["Sb", "2a", 0.7479, 0.2453, 0.2532], ["O", "2a", 0.0024, 0.4831, 0.7923], ["O", "2a", 0.0705, 0.0442, 0.2973], ["O", "2a", 0.4459, 0.4666, 0.2177], ["O", "2a", 0.5074, 0.0344, 0.7103], ["O", "2a", 0.5704, 0.2721, 0.0099], ["O", "2a", 0.9035, 0.2406, 0.4948]], "relaxed_in": "r²SCAN+U (U = 2.3 eV on Co)", "starting_structure": "a calculated one from the Alexandria database"}, "ground_state": {"method": "r²SCAN+U", "program": "dft", "energy_above_hull_meV_per_atom": 13}, "notes_on_the_results": {"notes": ["By their coarse meshes of k-points, the list's energies can be several meV off.", "Spins are opposed in half of the Co–Co pairs at 5.65 Å and in all at 5.69 Å. The spins form (110) layers 1.8 Å apart, two up and two down.", "This is the lowest state found from 13 collinear starts. The list's distances and energies, per Co, are from rougher runs with fewer k-points, on the structure relaxed from parallel spins. With the full k-points, and relaxed only where that promised a gain, this state lies 9.1 meV per Co below parallel spins. Relaxing this order promised next to no gain, so its structure is the one to which the parallel start relaxed. The list leaves out further states, from −5.8 up.", "The electrons with a U may settle in several states, and this is the lowest that a search found in this cell."]}}